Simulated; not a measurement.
{"formula": "TlCu3Br8", "space_group": "Pm", "property": "relaxed structure and formation energy", "method": {"name": "r²SCAN+U+rVV10 (U = 3 eV on Cu)", "program": "dft", "known_error": "On oxides, oxysalts and halides of mono- and divalent Cu in our tests, each left out of the fit of its elements' energies, it missed measured formation enthalpies by 0.02 eV per atom on average. Its competing phases and elements may have used any of our builds. Put on one zero, their energies agreed within 0.13 meV per atom in nine of ten, but about one magnetic run in fifty ended in another state."}, "notes": ["The values with spin–orbit coupling rest on a further run, with no atom moved and the spins started along c. All the others leave it out.", "The hull is built from a list of measured and predicted phases of these elements, in the same method. Most of those were relaxed by a learned potential and then loosely by DFT, which in a few left the potential's cell as it was.", "The energies of the metals with a U, and of O₂, F₂ and Cl₂, each have a shift that is fitted to measured formation enthalpies.", "The states at the Fermi level are averaged over about 0.1 eV.", "A label such as Cu1 counts that element's sites, in the structure's order.", "The formation energy is relative to hcp Tl, Cu's fitted energy and solid Br₂.", "Our list of phases has no other structure of this formula, so none was compared.", "r²SCAN+U+rVV10 can choose the wrong magnetic order, or give one to a crystal that really has none."], "caution": "Some of these results are doubtful; see the notes after them.", "values": {"formation_energy_eV_per_atom": -0.449, "energy_above_hull_meV_per_atom": 69, "band_gap_eV": 0.0, "states_at_fermi_level_per_eV_per_atom": 0.35, "unenhanced_sommerfeld_coefficient_mJ_per_K2_per_mol_of_atoms": 0.83, "density_g_per_cm3": 5.31, "volume_Å3_per_atom": 26.98, "magnetic_order": "ferromagnetic", "kind_of_order_is_decided_in_this_method": true, "net_moment_μB_per_formula_unit": 1.61, "formation_energy_with_spin_orbit_eV_per_atom": -0.442, "band_gap_with_spin_orbit_eV": 0.0, "states_at_fermi_level_with_spin_orbit_per_eV_per_atom": 0.36, "dimensions_of_bonding": 2, "is_polar": true, "nearest_neighbours_Å": {"Cu–Br": 2.38, "Tl–Br": 2.65}, "neighbours": {"Tl": "6 Br at 2.65 to 3.02 Å [TlBr₆ octahedron, uneven bonds, angles 82 to 98°]", "Cu1": "4 Br (2 at 2.38, 1 at 2.41 and 1 at 2.45 Å) [CuBr₄ tetrahedron, angles 101 to 115°]", "Cu2": "6 Br (5 at 2.44 to 2.78 and 1 at 3.23 Å) [CuBr₆ octahedron, uneven bonds, angles 84 to 98°]", "Cu3": "5 Br (2 at 2.43, 2 at 2.49 and 1 at 2.91 Å) [CuBr₅ square pyramid]", "Br1": "1 Cu at 2.41 Å and 1 Tl at 2.65 Å (Cu–Br–Tl 121°)", "Br2 and Br3": "2 Cu at 2.43 to 2.44 Å (98° apart)", "Br4": "2 Cu at 2.52 Å (94° apart) and 1 Tl at 3.02 Å", "Br5": "3 Cu (1 at 2.45 and 2 at 2.49 Å)", "Br6": "2 Tl at 2.73 Å (85° apart)", "Br7": "3 Cu (2 at 2.38 and 1 at 2.78 Å, the nearest two 101° apart)", "Br8": "2 Tl at 2.79 Å and 2 Cu at 2.91 and 3.23 Å"}, "shortest_distances_of_other_pairs_Å": {"Tl–Tl": 3.67, "Cu–Cu": 3.67}, "lowest_mixture_of_other_formulas": [{"formula": "CuBr2", "space_group": "C2/m", "share_of_atoms": 0.75, "formation_energy_eV_per_atom": -0.451, "structure_is_from": "the Materials Project"}, {"formula": "Tl2Br3", "space_group": "C2/c", "share_of_atoms": 0.139, "formation_energy_eV_per_atom": -0.826, "structure_is_from": "the Materials Project"}, {"formula": "TlBr3", "space_group": "C2/m", "share_of_atoms": 0.111, "formation_energy_eV_per_atom": -0.577, "structure_is_by_analogy": true}], "energy_above_that_mixture_meV_per_atom": 69}, "structure": {"cell": {"a": 9.297, "b": 3.674, "c": 9.78, "beta": 104.29}, "sites": [["Tl", "1a", 0, 0, 0], ["Cu", "1a", 0.235, 0, 0.4496], ["Cu", "1b", 0.5758, 0.5, 0.8329], ["Cu", "1b", 0.8048, 0.5, 0.4058], ["Br", "1a", 0.2453, 0, 0.2063], ["Br", "1a", 0.4636, 0, 0.9346], ["Br", "1a", 0.6279, 0, 0.3529], ["Br", "1a", 0.7255, 0, 0.7591], ["Br", "1a", 0.9851, 0, 0.4895], ["Br", "1b", 0.0936, 0.5, 0.8341], ["Br", "1b", 0.3707, 0.5, 0.5721], ["Br", "1b", 0.8403, 0.5, 0.1181]], "relaxed_in": "r²SCAN+U+rVV10 (U = 3 eV on Cu)", "before_relaxation": {"source": "a calculated one from the Alexandria database", "space_group": "Cm", "cell": {"a": 20.431, "b": 3.943, "c": 11.771, "beta": 118.73}, "sites": [["Tl", "2a", 0, 0, 0], ["Cu", "2a", 0.0664, 0, 0.4539], ["Cu", "2a", 0.1899, 0, 0.9944], ["Cu", "2a", 0.2615, 0, 0.4132], ["Br", "2a", 0.0581, 0, 0.8335], ["Br", "2a", 0.1636, 0, 0.1776], ["Br", "2a", 0.1978, 0, 0.5372], ["Br", "2a", 0.3955, 0, 0.8655], ["Br", "2a", 0.5242, 0, 0.5122], ["Br", "2a", 0.7554, 0, 0.9904], ["Br", "2a", 0.8336, 0, 0.4444], ["Br", "2a", 0.9849, 0, 0.2136]]}}, "notes_on_the_results": {"notes": ["DFT reaches this structure both by itself and after a learned potential has taken the relaxation's first steps. No distortion of lower symmetry was looked for, except any that an order of spins or orbitals brings, so the crystal may be unstable against one.", "The crystal's relaxation began in space group Cm with 12 atoms in the primitive cell, and didn't keep that symmetry.", "Through its 6 Br, Tl shares edges with 2 Tl and 2 Cu, and corners with 3 Cu. Through its 4 Br, Cu1 shares corners with 1 Tl and 6 Cu (Cu–Br–Cu 101 to 128°). Through its 6 Br, Cu2 shares edges with 2 Tl and 2 Cu, and corners with 3 Cu (Cu–Br–Cu 126 to 128°). Through its 5 Br, Cu3 shares edges with 2 Cu, and corners with 2 Tl and 3 Cu (Cu–Br–Cu 122 to 126°).", "The strongest bonds, judged by their lengths, form layers, and the shortest contact between those is Br–Br at 3.49 Å.", "Occupations of the d shells' natural orbitals, out of 1 for each spin, with U = 3 eV on Cu: Cu1, majority 1.00, 0.99 × 2, 0.98, 0.96 and minority 1.00, 0.99 × 2, 0.98, 0.92; Cu2, majority 1.00 × 4, 0.99 and minority 1.00 × 3, 0.99, 0.60; Cu3, majority 1.00 × 3, 0.99 × 2 and minority 1.00 × 3, 0.99, 0.65.", "The electrons with a U may settle in several states, and this is the lowest that a search found in this cell.", "The crystal comes out as a metal with its U, which suits insulators: a U favours moments, and an order of charges or orbitals that would open a gap can be missed."]}, "run_times": {"relaxation_and_ground_state": ["The learned potential PET-MAD, first guess at the structure, which DFT may not use (12 atoms): 15 s on 4 vCPUs (AMD EPYC).", "r²SCAN+U+rVV10 single point, 5 runs (12 atoms): from 20 s (60 k-points, light settings) to 36 s (24 k-points, spin-polarised) on 4 vCPUs (Intel Xeon), summing to 2.5 min.", "r²SCAN+U+rVV10 single point, 68 runs: from 6 s (12 atoms, 72 k-points, light settings) to 3.4 min (24 atoms, 30 k-points, spin-polarised, light settings) on 16 vCPUs, summing to 39 min.", "r²SCAN+U+rVV10 search for the lowest filling of the orbitals, 3 runs (12 atoms, 12 k-points, spin-polarised, light settings): 39 s to 7.3 min each on 4 vCPUs, summing to 9.2 min.", "r²SCAN+U+rVV10 search for the lowest filling of the orbitals (24 atoms, 8 k-points, spin-polarised, light settings): 19 s on 16 vCPUs (AMD EPYC).", "r²SCAN+U+rVV10 relaxation, 19 runs (spin-polarised): from 12 s (12 atoms, 60 k-points, 2 steps) to 32 min (24 atoms, 72 k-points, 12 steps) on 16 vCPUs, summing to 1.9 h.", "r²SCAN+U+rVV10 relaxation (48 atoms, 96 k-points, spin-polarised, 6 steps): 5.2 min on 32 vCPUs (AMD EPYC).", "r²SCAN+U+rVV10 relaxation (24 atoms, 160 k-points, spin-polarised, 10 steps): 1.9 h on 16 vCPUs (Intel Xeon).", "r²SCAN+U+rVV10 single point with band energies, 2 runs (12 atoms, 320 k-points, spin-polarised): 87 s (bands at 36 k-points) and 3.0 min (bands at 358 k-points) on 16 vCPUs (Intel Xeon).", "r²SCAN+U+rVV10 single point with density of states (12 atoms, 72 k-points, 576-point k-mesh for the density of states, spin-polarised): 29 s on 16 vCPUs (AMD EPYC).", "r²SCAN+U+rVV10+SOC single point with density of states (12 atoms, 72 k-points, 576-point k-mesh for the density of states): 4.0 min on 16 vCPUs (Intel Xeon).", "Together these used 77 vCPU-hours."]}}